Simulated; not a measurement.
{"material": "amorphous La₀.₉Si₀.₁O₁.₁₃N₀.₂₈ on GaN", "family": "amorphous insulators on GaN and silicon carbide", "design": {"channel": "GaN", "host": "La", "guest": "Si", "share": 0.1, "nitrogen": 0.2}, "what": "one periodic stack of amorphous La₀.₉Si₀.₁O₁.₁₃N₀.₂₈ and GaN(0001), with two interfaces", "formula": "Ga120La37H18N133O53Si4", "method": "Quenched from the melt with the learned potential PET-MAD, and partly relaxed in r²SCAN with the channel's inner planes held. The barriers use this stack's line-up, HSE06 edges for the channel, and dielectric-dependent PBE0 edges for the vibrating glass. The channel is two mirrored halves, whose backs are capped with hydrogen and face each other across a gap.", "check_against_measurements": {"summary": "Barriers for holes were compared with 18 photoemission values from three groups, mostly of simple oxides on GaN. A change of insulator within one group's values was 0.63 eV off, against 1.03 eV for predicting no change, but among the metal oxides alone it was hardly better than predicting no change. Barriers for electrons failed the same check (1.6 eV off, no better than no change), and oxynitrides, the interface's own dipole and the other properties are unchecked.", "properties": {"barrier for holes": {"bar": "missed, with an error in a change of 0.63 eV, where 0.5 was allowed and predicting no change gives 1.03", "least_change_taken_as_resolved": "0.65 eV"}}, "failed": {"barrier for electrons": "an error in a change of 1.63 eV, against a bar of 0.50 and 1.60 for predicting no change"}}, "known_limit": "Against 12 measured cases on GaN and SiC, ten of this method's conduction edges were within about 0.8 eV, as often high as low. MgO's was about 3 eV too low, and that of an oxide of Al and Ti 1.5 eV too high. So a change in the barrier for electrons between insulators was no better than predicting none.", "caveats": ["By our own rule, a cell is partly crystallised if its cations' strongest Bragg peak is over half a perfect crystal's. Glassy ones have 0.15 to 0.4 of it, and some lie between.", "The hybrid's gaps of these glasses can miss those of real films by about 2 eV either way. Silica's is 9.9 eV against a measured 8.9 (Afanas'ev and Stesmans, 2000), and MgO's barriers on GaN are 2.3 eV for holes and 0.1 for electrons, against a measured 1.2 and 2.8 (Supardan and colleagues, 2019)."], "against_photoemission": "This very pair wasn't compared. In the check's La₂O₃ on GaN, the barrier for holes is 0.97 eV below one group's measured value. Nitrogen moves the valence edge, and this design may miss by another amount.", "quench_ps": 13.8, "partly_crystallised": false, "strongest_bragg_peak_of_the_cations": 0.337, "barriers_ev": {"electrons": 0.835, "holes": -0.291}, "r2scan_gap_at_one_k_point_ev": 0.019, "largest_force_left_ev_angstrom": 0.799, "structure_from_learned_potential": {"lattice_angstrom": [[9.567, 5.524, 0.0], [-9.567, 5.524, 0.0], [0.0, 0.0, 49.005]], "sites_fractional": [["Ga", 0.0076, 0.5123, 0.5745], ["Ga", 0.1682, 0.8397, 0.5701], ["Ga", 0.9872, 0.99, 0.5721], ["Ga", 0.1469, 0.3198, 0.5724], ["Ga", 0.3377, 0.6647, 0.5629], ["Ga", 0.323, 0.1625, 0.577], ["Ga", 0.4947, 0.5024, 0.5743], ["Ga", 0.6863, 0.8352, 0.574], ["Ga", 0.496, 0.9969, 0.5749], ["Ga", 0.6706, 0.3521, 0.5749], ["Ga", 0.837, 0.6897, 0.5731], ["Ga", 0.83, 0.1767, 0.5639], ["N", 0.173, 0.6725, 0.5584], ["N", 0.3371, 0.0052, 0.5598], ["N", 0.1579, 0.1592, 0.5599], ["N", 0.3219, 0.4888, 0.5596], ["N", 0.5105, 0.8345, 0.5614], ["N", 0.4947, 0.3342, 0.5619], ["N", 0.6613, 0.6631, 0.5588], ["N", 0.8317, 0.0102, 0.5581], ["N", 0.66, 0.1735, 0.5616], ["N", 0.8404, 0.5161, 0.5619], ["N", 0.0035, 0.8376, 0.557], ["N", 0.9965, 0.3437, 0.5582], ["Ga", 0.1647, 0.6671, 0.5182], ["Ga", 0.3338, 0.002, 0.52], ["Ga", 0.1664, 0.1647, 0.5201], ["Ga", 0.3326, 0.4955, 0.5187], ["Ga", 0.5046, 0.8369, 0.5192], ["Ga", 0.4984, 0.3326, 0.5211], ["Ga", 0.6658, 0.6652, 0.5193], ["Ga", 0.8339, 0.9997, 0.5181], ["Ga", 0.6629, 0.1678, 0.5193], ["Ga", 0.8342, 0.5025, 0.5207], ["Ga", 1.0, 0.8334, 0.5182], ["Ga", 0.0023, 0.3368, 0.5182], ["N", 0.0, 0.5, 0.5065], ["N", 0.1667, 0.8333, 0.5065], ["N", 0.0, 0.0, 0.5065], ["N", 0.1667, 0.3333, 0.5065], ["N", 0.3333, 0.6667, 0.5065], ["N", 0.3333, 0.1667, 0.5065], ["N", 0.5, 0.5, 0.5065], ["N", 0.6667, 0.8333, 0.5065], ["N", 0.5, 0.0, 0.5065], ["N", 0.6667, 0.3333, 0.5065], ["N", 0.8333, 0.6667, 0.5065], ["N", 0.8333, 0.1667, 0.5065], ["Ga", 0.0, 0.5, 0.4665], ["Ga", 0.1667, 0.8333, 0.4665], ["Ga", 0.0, 0.0, 0.4665], ["Ga", 0.1667, 0.3333, 0.4665], ["Ga", 0.3333, 0.6667, 0.4665], ["Ga", 0.3333, 0.1667, 0.4665], ["Ga", 0.5, 0.5, 0.4665], ["Ga", 0.6667, 0.8333, 0.4665], ["Ga", 0.5, 0.0, 0.4665], ["Ga", 0.6667, 0.3333, 0.4665], ["Ga", 0.8333, 0.6667, 0.4665], ["Ga", 0.8333, 0.1667, 0.4665], ["N", 0.1667, 0.6667, 0.4535], ["N", 0.3333, 1.0, 0.4535], ["N", 0.1667, 0.1667, 0.4535], ["N", 0.3333, 0.5, 0.4535], ["N", 0.5, 0.8333, 0.4535], ["N", 0.5, 0.3333, 0.4535], ["N", 0.6667, 0.6667, 0.4535], ["N", 0.8333, 1.0, 0.4535], ["N", 0.6667, 0.1667, 0.4535], ["N", 0.8333, 0.5, 0.4535], ["N", 0.0, 0.8333, 0.4535], ["N", 1.0, 0.3333, 0.4535], ["Ga", 0.1667, 0.6667, 0.4135], ["Ga", 0.3333, 1.0, 0.4135], ["Ga", 0.1667, 0.1667, 0.4135], ["Ga", 0.3333, 0.5, 0.4135], ["Ga", 0.5, 0.8333, 0.4135], ["Ga", 0.5, 0.3333, 0.4135], ["Ga", 0.6667, 0.6667, 0.4135], ["Ga", 0.8333, 1.0, 0.4135], ["Ga", 0.6667, 0.1667, 0.4135], ["Ga", 0.8333, 0.5, 0.4135], ["Ga", 0.0, 0.8333, 0.4135], ["Ga", 1.0, 0.3333, 0.4135], ["N", 0.0, 0.5, 0.4005], ["N", 0.1667, 0.8333, 0.4005], ["N", 0.0, 0.0, 0.4005], ["N", 0.1667, 0.3333, 0.4005], ["N", 0.3333, 0.6667, 0.4005], ["N", 0.3333, 0.1667, 0.4005], ["N", 0.5, 0.5, 0.4005], ["N", 0.6667, 0.8333, 0.4005], ["N", 0.5, 0.0, 0.4005], ["N", 0.6667, 0.3333, 0.4005], ["N", 0.8333, 0.6667, 0.4005], ["N", 0.8333, 0.1667, 0.4005], ["Ga", 0.0, 0.5, 0.3606], ["Ga", 0.1667, 0.8333, 0.3606], ["Ga", 0.0, 0.0, 0.3606], ["Ga", 0.1667, 0.3333, 0.3606], ["Ga", 0.3333, 0.6667, 0.3606], ["Ga", 0.3333, 0.1667, 0.3606], ["Ga", 0.5, 0.5, 0.3606], ["Ga", 0.6667, 0.8333, 0.3606], ["Ga", 0.5, 0.0, 0.3606], ["Ga", 0.6667, 0.3333, 0.3606], ["Ga", 0.8333, 0.6667, 0.3606], ["Ga", 0.8333, 0.1667, 0.3606], ["N", 0.1667, 0.6667, 0.3475], ["N", 0.3333, 1.0, 0.3475], ["N", 0.1667, 0.1667, 0.3475], ["N", 0.3333, 0.5, 0.3475], ["N", 0.5, 0.8333, 0.3475], ["N", 0.5, 0.3333, 0.3475], ["N", 0.6667, 0.6667, 0.3475], ["N", 0.8333, 1.0, 0.3475], ["N", 0.6667, 0.1667, 0.3475], ["N", 0.8333, 0.5, 0.3475], ["N", 0.0, 0.8333, 0.3475], ["N", 1.0, 0.3333, 0.3475], ["H", 0.3333, 1.0, 0.3267], ["H", 0.1667, 0.1667, 0.3267], ["H", 0.3333, 0.5, 0.3267], ["H", 0.5, 0.8333, 0.3267], ["H", 0.6667, 0.6667, 0.3267], ["H", 0.6667, 0.1667, 0.3267], ["H", 0.8333, 0.5, 0.3267], ["H", 0.0, 0.8333, 0.3267], ["H", 1.0, 0.3333, 0.3267], ["Ga", 0.9969, 0.4904, 0.9983], ["Ga", 0.1805, 0.827, 0.0001], ["Ga", 0.0068, 0.996, 0.9982], ["Ga", 0.1684, 0.3314, 0.0061], ["Ga", 0.3321, 0.686, 0.0003], ["Ga", 0.3523, 0.1655, 0.9996], ["Ga", 0.5015, 0.5023, 0.0007], ["Ga", 0.6653, 0.8282, 0.001], ["Ga", 0.485, 0.9966, 0.0041], ["Ga", 0.6457, 0.3088, 0.999], ["Ga", 0.8355, 0.6596, 1.0], ["Ga", 0.8256, 0.1536, 0.9983], ["N", 0.1554, 0.6529, 0.0146], ["N", 0.3239, 0.9972, 0.0165], ["N", 0.1772, 0.1666, 0.011], ["N", 0.3332, 0.5083, 0.0104], ["N", 0.5055, 0.8355, 0.0146], ["N", 0.5, 0.3393, 0.0143], ["N", 0.6699, 0.6653, 0.0128], ["N", 0.8361, 0.994, 0.0116], ["N", 0.6663, 0.1578, 0.014], ["N", 0.8242, 0.4833, 0.0101], ["N", 0.0069, 0.828, 0.0111], ["N", 0.9948, 0.3219, 0.0115], ["Ga", 0.1647, 0.6651, 0.0538], ["Ga", 0.3316, 0.9996, 0.0552], ["Ga", 0.1682, 0.1644, 0.0531], ["Ga", 0.335, 0.5029, 0.0533], ["Ga", 0.5013, 0.8337, 0.0541], ["Ga", 0.5003, 0.3339, 0.0537], ["Ga", 0.6678, 0.6669, 0.0533], ["Ga", 0.8337, 0.9996, 0.0525], ["Ga", 0.6676, 0.1664, 0.0536], ["Ga", 0.8319, 0.4973, 0.052], ["Ga", 0.0016, 0.8328, 0.0522], ["Ga", 0.9973, 0.3322, 0.0532], ["N", 0.0, 0.5, 0.0661], ["N", 0.1667, 0.8333, 0.0661], ["N", 0.0, 0.0, 0.0661], ["N", 0.1667, 0.3333, 0.0661], ["N", 0.3333, 0.6667, 0.0661], ["N", 0.3333, 0.1667, 0.0661], ["N", 0.5, 0.5, 0.0661], ["N", 0.6667, 0.8333, 0.0661], ["N", 0.5, 0.0, 0.0661], ["N", 0.6667, 0.3333, 0.0661], ["N", 0.8333, 0.6667, 0.0661], ["N", 0.8333, 0.1667, 0.0661], ["Ga", 0.0, 0.5, 0.106], ["Ga", 0.1667, 0.8333, 0.106], ["Ga", 0.0, 0.0, 0.106], ["Ga", 0.1667, 0.3333, 0.106], ["Ga", 0.3333, 0.6667, 0.106], ["Ga", 0.3333, 0.1667, 0.106], ["Ga", 0.5, 0.5, 0.106], ["Ga", 0.6667, 0.8333, 0.106], ["Ga", 0.5, 0.0, 0.106], ["Ga", 0.6667, 0.3333, 0.106], ["Ga", 0.8333, 0.6667, 0.106], ["Ga", 0.8333, 0.1667, 0.106], ["N", 0.1667, 0.6667, 0.1191], ["N", 0.3333, 1.0, 0.1191], ["N", 0.1667, 0.1667, 0.1191], ["N", 0.3333, 0.5, 0.1191], ["N", 0.5, 0.8333, 0.1191], ["N", 0.5, 0.3333, 0.1191], ["N", 0.6667, 0.6667, 0.1191], ["N", 0.8333, 1.0, 0.1191], ["N", 0.6667, 0.1667, 0.1191], ["N", 0.8333, 0.5, 0.1191], ["N", 0.0, 0.8333, 0.1191], ["N", 1.0, 0.3333, 0.1191], ["Ga", 0.1667, 0.6667, 0.159], ["Ga", 0.3333, 1.0, 0.159], ["Ga", 0.1667, 0.1667, 0.159], ["Ga", 0.3333, 0.5, 0.159], ["Ga", 0.5, 0.8333, 0.159], ["Ga", 0.5, 0.3333, 0.159], ["Ga", 0.6667, 0.6667, 0.159], ["Ga", 0.8333, 1.0, 0.159], ["Ga", 0.6667, 0.1667, 0.159], ["Ga", 0.8333, 0.5, 0.159], ["Ga", 0.0, 0.8333, 0.159], ["Ga", 1.0, 0.3333, 0.159], ["N", 0.0, 0.5, 0.1721], ["N", 0.1667, 0.8333, 0.1721], ["N", 0.0, 0.0, 0.1721], ["N", 0.1667, 0.3333, 0.1721], ["N", 0.3333, 0.6667, 0.1721], ["N", 0.3333, 0.1667, 0.1721], ["N", 0.5, 0.5, 0.1721], ["N", 0.6667, 0.8333, 0.1721], ["N", 0.5, 0.0, 0.1721], ["N", 0.6667, 0.3333, 0.1721], ["N", 0.8333, 0.6667, 0.1721], ["N", 0.8333, 0.1667, 0.1721], ["Ga", 0.0, 0.5, 0.212], ["Ga", 0.1667, 0.8333, 0.212], ["Ga", 0.0, 0.0, 0.212], ["Ga", 0.1667, 0.3333, 0.212], ["Ga", 0.3333, 0.6667, 0.212], ["Ga", 0.3333, 0.1667, 0.212], ["Ga", 0.5, 0.5, 0.212], ["Ga", 0.6667, 0.8333, 0.212], ["Ga", 0.5, 0.0, 0.212], ["Ga", 0.6667, 0.3333, 0.212], ["Ga", 0.8333, 0.6667, 0.212], ["Ga", 0.8333, 0.1667, 0.212], ["N", 0.1667, 0.6667, 0.2251], ["N", 0.3333, 1.0, 0.2251], ["N", 0.1667, 0.1667, 0.2251], ["N", 0.3333, 0.5, 0.2251], ["N", 0.5, 0.8333, 0.2251], ["N", 0.5, 0.3333, 0.2251], ["N", 0.6667, 0.6667, 0.2251], ["N", 0.8333, 1.0, 0.2251], ["N", 0.6667, 0.1667, 0.2251], ["N", 0.8333, 0.5, 0.2251], ["N", 0.0, 0.8333, 0.2251], ["N", 1.0, 0.3333, 0.2251], ["H", 0.3333, 1.0, 0.2459], ["H", 0.1667, 0.1667, 0.2459], ["H", 0.3333, 0.5, 0.2459], ["H", 0.5, 0.8333, 0.2459], ["H", 0.6667, 0.6667, 0.2459], ["H", 0.6667, 0.1667, 0.2459], ["H", 0.8333, 0.5, 0.2459], ["H", 0.0, 0.8333, 0.2459], ["H", 1.0, 0.3333, 0.2459], ["N", 0.0822, 0.9472, 0.7113], ["La", 0.5054, 0.1814, 0.6341], ["N", 0.0632, 0.6271, 0.8375], ["La", 0.8635, 0.9731, 0.9307], ["O", 0.8032, 0.9943, 0.6755], ["N", 0.0897, 0.7571, 0.8528], ["O", 0.483, 0.5441, 0.6103], ["La", 0.8986, 0.4071, 0.7347], ["N", 0.7623, 0.089, 0.7342], ["Si", 0.8101, 0.6275, 0.9313], ["N", 0.2976, 0.1483, 0.6155], ["O", 0.9483, 0.5545, 0.7832], ["O", 0.4548, 0.469, 0.7914], ["O", 0.6894, 0.3843, 0.6125], ["La", 0.28, 0.3502, 0.6364], ["N", 0.4785, 0.0006, 0.8546], ["N", 0.1401, 0.1786, 0.7774], ["O", 0.081, 0.5052, 0.9002], ["La", 0.2109, 0.3254, 0.8911], ["La", 0.8992, 0.062, 0.7828], ["O", 0.2401, 0.1578, 0.9137], ["O", 0.9474, 0.1768, 0.8243], ["N", 0.0985, 0.6531, 0.7226], ["La", 0.0957, 0.9294, 0.6387], ["O", 0.477, 0.9686, 0.6121], ["O", 0.7941, 0.3149, 0.8571], ["La", 0.467, 0.2898, 0.9302], ["O", 0.08, 0.2634, 0.6075], ["Si", 0.6601, 0.0926, 0.76], ["La", 0.5919, 0.6267, 0.871], ["O", 0.1478, 0.4438, 0.7917], ["O", 0.1153, 0.359, 0.7172], ["O", 0.7561, 0.2405, 0.778], ["O", 0.6218, 0.7992, 0.961], ["O", 0.7295, 0.4825, 0.7402], ["O", 0.4754, 0.1375, 0.6826], ["La", 0.5341, 0.7092, 0.7971], ["La", 0.6826, 0.1184, 0.6874], ["La", 0.3029, 0.9357, 0.7022], ["O", 0.3402, 0.5175, 0.8556], ["O", 0.7721, 0.2027, 0.6426], ["La", 0.8819, 0.085, 0.6312], ["O", 0.5071, 0.4029, 0.6577], ["La", 0.8062, 0.0442, 0.8613], ["O", 0.63, 0.9727, 0.8994], ["O", 0.0293, 0.4875, 0.9605], ["O", 0.9303, 0.877, 0.7768], ["La", 0.6051, 0.8023, 0.721], ["La", 0.9608, 0.7352, 0.8089], ["O", 0.5276, 0.136, 0.9055], ["La", 0.1811, 0.0192, 0.7579], ["La", 0.2352, 0.3068, 0.8186], ["O", 0.6814, 0.6677, 0.9228], ["La", 0.288, 0.705, 0.8559], ["O", 0.0107, 0.0114, 0.9615], ["O", 0.4757, 0.3921, 0.8873], ["N", 0.3266, 0.8233, 0.9723], ["O", 0.9464, 0.7261, 0.9128], ["La", 0.6582, 0.6316, 0.6458], ["O", 0.4195, 0.6274, 0.9253], ["N", 0.7875, 0.3716, 0.6923], ["La", 0.1957, 0.6608, 0.7721], ["O", 0.8823, 0.6729, 0.6573], ["La", 0.2816, 0.3971, 0.7529], ["O", 0.3569, 0.8622, 0.9035], ["La", 0.2808, 0.7347, 0.6273], ["O", 0.9546, 0.1906, 0.9054], ["N", 0.4974, 0.1697, 0.9712], ["O", 0.4659, 0.8522, 0.6965], ["Si", 0.5507, 0.6496, 0.9437], ["O", 0.4617, 0.2166, 0.8149], ["La", 0.1203, 0.9593, 0.8826], ["O", 0.2699, 0.5568, 0.6548], ["O", 0.6623, 0.6525, 0.6954], ["O", 0.7508, 0.4642, 0.9223], ["O", 0.5068, 0.5085, 0.9616], ["O", 0.0837, 0.1407, 0.6578], ["La", 0.251, 0.5949, 0.7003], ["O", 0.5079, 0.0861, 0.7563], ["La", 0.9099, 0.6995, 0.7064], ["La", 0.0061, 0.1126, 0.7018], ["O", 0.196, 0.8662, 0.7891], ["O", 0.626, 0.959, 0.7812], ["O", 0.8989, 0.9267, 0.8832], ["O", 0.3647, 0.7496, 0.8106], ["O", 0.7194, 0.5428, 0.8497], ["La", 0.5661, 0.2778, 0.8578], ["O", 0.2254, 0.8435, 0.6609], ["O", 0.6584, 0.8063, 0.8377], ["O", 0.1741, 0.1664, 0.8582], ["O", 0.8351, 0.6629, 0.9627], ["N", 0.8418, 0.8515, 0.6013], ["La", 0.2158, 0.662, 0.9336], ["O", 0.1432, 0.818, 0.6069], ["N", 0.4014, 0.6511, 0.7459], ["O", 0.7855, 0.1302, 0.9596], ["La", 0.5352, 0.9899, 0.9461], ["La", 0.5713, 0.3787, 0.7022], ["La", 0.9087, 0.5534, 0.8762], ["O", 0.0533, 0.5295, 0.6109], ["La", 0.8777, 0.4519, 0.6438], ["O", 0.4018, 0.2765, 0.7404], ["La", 0.9342, 0.3863, 0.8151], ["La", 0.4334, 0.9919, 0.8069], ["Si", 0.4973, 0.9917, 0.888], ["La", 0.5717, 0.3479, 0.7747], ["La", 0.8848, 0.3258, 0.9279]]}, "structure_after_r2scan": {"lattice_angstrom": [[9.567, 5.524, 0.0], [-9.567, 5.524, 0.0], [0.0, 0.0, 49.005]], "sites_fractional": [["Ga", 0.0071, 0.5085, 0.5748], ["Ga", 0.1682, 0.839, 0.5702], ["Ga", 0.986, 0.9894, 0.5718], ["Ga", 0.1485, 0.3206, 0.5726], ["Ga", 0.3387, 0.6642, 0.563], ["Ga", 0.3246, 0.1627, 0.577], ["Ga", 0.4984, 0.5039, 0.5745], ["Ga", 0.6887, 0.8371, 0.5741], ["Ga", 0.4975, 0.9972, 0.5744], ["Ga", 0.6714, 0.3481, 0.5743], ["Ga", 0.838, 0.6894, 0.5735], ["Ga", 0.8288, 0.1722, 0.5714], ["N", 0.1733, 0.6714, 0.5586], ["N", 0.3366, 0.0039, 0.5595], ["N", 0.1588, 0.1592, 0.56], ["N", 0.3244, 0.4895, 0.5596], ["N", 0.5104, 0.8336, 0.5609], ["N", 0.4966, 0.3353, 0.5616], ["N", 0.6636, 0.6645, 0.5588], ["N", 0.8322, 0.0086, 0.5574], ["N", 0.6602, 0.1719, 0.5608], ["N", 0.841, 0.5155, 0.5618], ["N", 0.0037, 0.8368, 0.557], ["N", 0.9948, 0.3397, 0.5588], ["Ga", 0.1645, 0.6668, 0.5187], ["Ga", 0.3344, 0.0022, 0.5202], ["Ga", 0.1661, 0.1646, 0.5204], ["Ga", 0.3323, 0.495, 0.519], ["Ga", 0.5052, 0.8373, 0.5195], ["Ga", 0.499, 0.3326, 0.5213], ["Ga", 0.6664, 0.6659, 0.5196], ["Ga", 0.8338, 0.0013, 0.5185], ["Ga", 0.6656, 0.168, 0.5203], ["Ga", 0.8344, 0.5026, 0.521], ["Ga", 0.9997, 0.8335, 0.5184], ["Ga", 0.9995, 0.3343, 0.5195], ["N", 0.0, 0.5, 0.5065], ["N", 0.1667, 0.8333, 0.5065], ["N", 0.0, 0.0, 0.5065], ["N", 0.1667, 0.3333, 0.5065], ["N", 0.3333, 0.6667, 0.5065], ["N", 0.3333, 0.1667, 0.5065], ["N", 0.5, 0.5, 0.5065], ["N", 0.6667, 0.8333, 0.5065], ["N", 0.5, 0.0, 0.5065], ["N", 0.6667, 0.3333, 0.5065], ["N", 0.8333, 0.6667, 0.5065], ["N", 0.8333, 0.1667, 0.5065], ["Ga", 0.0, 0.5, 0.4665], ["Ga", 0.1667, 0.8333, 0.4665], ["Ga", 0.0, 0.0, 0.4665], ["Ga", 0.1667, 0.3333, 0.4665], ["Ga", 0.3333, 0.6667, 0.4665], ["Ga", 0.3333, 0.1667, 0.4665], ["Ga", 0.5, 0.5, 0.4665], ["Ga", 0.6667, 0.8333, 0.4665], ["Ga", 0.5, 0.0, 0.4665], ["Ga", 0.6667, 0.3333, 0.4665], ["Ga", 0.8333, 0.6667, 0.4665], ["Ga", 0.8333, 0.1667, 0.4665], ["N", 0.1667, 0.6667, 0.4535], ["N", 0.3333, 1.0, 0.4535], ["N", 0.1667, 0.1667, 0.4535], ["N", 0.3333, 0.5, 0.4535], ["N", 0.5, 0.8333, 0.4535], ["N", 0.5, 0.3333, 0.4535], ["N", 0.6667, 0.6667, 0.4535], ["N", 0.8333, 1.0, 0.4535], ["N", 0.6667, 0.1667, 0.4535], ["N", 0.8333, 0.5, 0.4535], ["N", 0.0, 0.8333, 0.4535], ["N", 1.0, 0.3333, 0.4535], ["Ga", 0.1667, 0.6667, 0.4135], ["Ga", 0.3333, 1.0, 0.4135], ["Ga", 0.1667, 0.1667, 0.4135], ["Ga", 0.3333, 0.5, 0.4135], ["Ga", 0.5, 0.8333, 0.4135], ["Ga", 0.5, 0.3333, 0.4135], ["Ga", 0.6667, 0.6667, 0.4135], ["Ga", 0.8333, 1.0, 0.4135], ["Ga", 0.6667, 0.1667, 0.4135], ["Ga", 0.8333, 0.5, 0.4135], ["Ga", 0.0, 0.8333, 0.4135], ["Ga", 1.0, 0.3333, 0.4135], ["N", 0.0, 0.5, 0.4005], ["N", 0.1667, 0.8333, 0.4005], ["N", 0.0, 0.0, 0.4005], ["N", 0.1667, 0.3333, 0.4005], ["N", 0.3333, 0.6667, 0.4005], ["N", 0.3333, 0.1667, 0.4005], ["N", 0.5, 0.5, 0.4005], ["N", 0.6667, 0.8333, 0.4005], ["N", 0.5, 0.0, 0.4005], ["N", 0.6667, 0.3333, 0.4005], ["N", 0.8333, 0.6667, 0.4005], ["N", 0.8333, 0.1667, 0.4005], ["Ga", 0.0, 0.5, 0.3606], ["Ga", 0.1667, 0.8333, 0.3606], ["Ga", 0.0, 0.0, 0.3606], ["Ga", 0.1667, 0.3333, 0.3606], ["Ga", 0.3333, 0.6667, 0.3606], ["Ga", 0.3333, 0.1667, 0.3606], ["Ga", 0.5, 0.5, 0.3606], ["Ga", 0.6667, 0.8333, 0.3606], ["Ga", 0.5, 0.0, 0.3606], ["Ga", 0.6667, 0.3333, 0.3606], ["Ga", 0.8333, 0.6667, 0.3606], ["Ga", 0.8333, 0.1667, 0.3606], ["N", 0.1667, 0.6667, 0.3475], ["N", 0.3333, 1.0, 0.3475], ["N", 0.1667, 0.1667, 0.3475], ["N", 0.3333, 0.5, 0.3475], ["N", 0.5, 0.8333, 0.3475], ["N", 0.5, 0.3333, 0.3475], ["N", 0.6667, 0.6667, 0.3475], ["N", 0.8333, 1.0, 0.3475], ["N", 0.6667, 0.1667, 0.3475], ["N", 0.8333, 0.5, 0.3475], ["N", 0.0, 0.8333, 0.3475], ["N", 1.0, 0.3333, 0.3475], ["H", 0.3333, 1.0, 0.3267], ["H", 0.1667, 0.1667, 0.3267], ["H", 0.3333, 0.5, 0.3267], ["H", 0.5, 0.8333, 0.3267], ["H", 0.6667, 0.6667, 0.3267], ["H", 0.6667, 0.1667, 0.3267], ["H", 0.8333, 0.5, 0.3267], ["H", 0.0, 0.8333, 0.3267], ["H", 1.0, 0.3333, 0.3267], ["Ga", 0.9981, 0.491, 0.9984], ["Ga", 0.181, 0.8265, 0.9997], ["Ga", 0.0089, 0.9972, 0.9989], ["Ga", 0.1711, 0.3337, 0.9962], ["Ga", 0.3335, 0.6861, 0.0001], ["Ga", 0.3475, 0.165, 0.0004], ["Ga", 0.5014, 0.504, 0.0007], ["Ga", 0.6674, 0.8301, 0.0011], ["Ga", 0.4877, 0.0049, 0.0032], ["Ga", 0.6467, 0.3101, 0.9994], ["Ga", 0.8367, 0.6607, 0.0001], ["Ga", 0.8291, 0.1572, 0.9986], ["N", 0.1567, 0.6541, 0.0148], ["N", 0.3237, 0.9964, 0.0165], ["N", 0.1761, 0.1679, 0.0114], ["N", 0.3361, 0.5115, 0.0109], ["N", 0.5077, 0.8409, 0.0139], ["N", 0.4999, 0.3397, 0.0141], ["N", 0.6715, 0.6666, 0.013], ["N", 0.8373, 0.9953, 0.012], ["N", 0.6694, 0.161, 0.0146], ["N", 0.8251, 0.4851, 0.0107], ["N", 0.0075, 0.8275, 0.0116], ["N", 0.998, 0.3241, 0.0114], ["Ga", 0.1648, 0.6649, 0.0536], ["Ga", 0.3314, 0.9995, 0.0549], ["Ga", 0.1683, 0.1674, 0.0519], ["Ga", 0.3327, 0.5013, 0.0519], ["Ga", 0.5012, 0.8341, 0.0535], ["Ga", 0.5001, 0.3343, 0.0535], ["Ga", 0.6674, 0.6666, 0.053], ["Ga", 0.8341, 0.0001, 0.0523], ["Ga", 0.6683, 0.1667, 0.0536], ["Ga", 0.8323, 0.4971, 0.0518], ["Ga", 0.0021, 0.8331, 0.052], ["Ga", 1.0, 0.3321, 0.0518], ["N", 0.0, 0.5, 0.0661], ["N", 0.1667, 0.8333, 0.0661], ["N", 0.0, 0.0, 0.0661], ["N", 0.1667, 0.3333, 0.0661], ["N", 0.3333, 0.6667, 0.0661], ["N", 0.3333, 0.1667, 0.0661], ["N", 0.5, 0.5, 0.0661], ["N", 0.6667, 0.8333, 0.0661], ["N", 0.5, 0.0, 0.0661], ["N", 0.6667, 0.3333, 0.0661], ["N", 0.8333, 0.6667, 0.0661], ["N", 0.8333, 0.1667, 0.0661], ["Ga", 0.0, 0.5, 0.106], ["Ga", 0.1667, 0.8333, 0.106], ["Ga", 0.0, 0.0, 0.106], ["Ga", 0.1667, 0.3333, 0.106], ["Ga", 0.3333, 0.6667, 0.106], ["Ga", 0.3333, 0.1667, 0.106], ["Ga", 0.5, 0.5, 0.106], ["Ga", 0.6667, 0.8333, 0.106], ["Ga", 0.5, 0.0, 0.106], ["Ga", 0.6667, 0.3333, 0.106], ["Ga", 0.8333, 0.6667, 0.106], ["Ga", 0.8333, 0.1667, 0.106], ["N", 0.1667, 0.6667, 0.1191], ["N", 0.3333, 1.0, 0.1191], ["N", 0.1667, 0.1667, 0.1191], ["N", 0.3333, 0.5, 0.1191], ["N", 0.5, 0.8333, 0.1191], ["N", 0.5, 0.3333, 0.1191], ["N", 0.6667, 0.6667, 0.1191], ["N", 0.8333, 1.0, 0.1191], ["N", 0.6667, 0.1667, 0.1191], ["N", 0.8333, 0.5, 0.1191], ["N", 0.0, 0.8333, 0.1191], ["N", 1.0, 0.3333, 0.1191], ["Ga", 0.1667, 0.6667, 0.159], ["Ga", 0.3333, 1.0, 0.159], ["Ga", 0.1667, 0.1667, 0.159], ["Ga", 0.3333, 0.5, 0.159], ["Ga", 0.5, 0.8333, 0.159], ["Ga", 0.5, 0.3333, 0.159], ["Ga", 0.6667, 0.6667, 0.159], ["Ga", 0.8333, 1.0, 0.159], ["Ga", 0.6667, 0.1667, 0.159], ["Ga", 0.8333, 0.5, 0.159], ["Ga", 0.0, 0.8333, 0.159], ["Ga", 1.0, 0.3333, 0.159], ["N", 0.0, 0.5, 0.1721], ["N", 0.1667, 0.8333, 0.1721], ["N", 0.0, 0.0, 0.1721], ["N", 0.1667, 0.3333, 0.1721], ["N", 0.3333, 0.6667, 0.1721], ["N", 0.3333, 0.1667, 0.1721], ["N", 0.5, 0.5, 0.1721], ["N", 0.6667, 0.8333, 0.1721], ["N", 0.5, 0.0, 0.1721], ["N", 0.6667, 0.3333, 0.1721], ["N", 0.8333, 0.6667, 0.1721], ["N", 0.8333, 0.1667, 0.1721], ["Ga", 0.0, 0.5, 0.212], ["Ga", 0.1667, 0.8333, 0.212], ["Ga", 0.0, 0.0, 0.212], ["Ga", 0.1667, 0.3333, 0.212], ["Ga", 0.3333, 0.6667, 0.212], ["Ga", 0.3333, 0.1667, 0.212], ["Ga", 0.5, 0.5, 0.212], ["Ga", 0.6667, 0.8333, 0.212], ["Ga", 0.5, 0.0, 0.212], ["Ga", 0.6667, 0.3333, 0.212], ["Ga", 0.8333, 0.6667, 0.212], ["Ga", 0.8333, 0.1667, 0.212], ["N", 0.1667, 0.6667, 0.2251], ["N", 0.3333, 1.0, 0.2251], ["N", 0.1667, 0.1667, 0.2251], ["N", 0.3333, 0.5, 0.2251], ["N", 0.5, 0.8333, 0.2251], ["N", 0.5, 0.3333, 0.2251], ["N", 0.6667, 0.6667, 0.2251], ["N", 0.8333, 1.0, 0.2251], ["N", 0.6667, 0.1667, 0.2251], ["N", 0.8333, 0.5, 0.2251], ["N", 0.0, 0.8333, 0.2251], ["N", 1.0, 0.3333, 0.2251], ["H", 0.3333, 1.0, 0.2459], ["H", 0.1667, 0.1667, 0.2459], ["H", 0.3333, 0.5, 0.2459], ["H", 0.5, 0.8333, 0.2459], ["H", 0.6667, 0.6667, 0.2459], ["H", 0.6667, 0.1667, 0.2459], ["H", 0.8333, 0.5, 0.2459], ["H", 0.0, 0.8333, 0.2459], ["H", 1.0, 0.3333, 0.2459], ["N", 0.0978, 0.9555, 0.7146], ["La", 0.5085, 0.1756, 0.6345], ["N", 0.0687, 0.6313, 0.8371], ["La", 0.8754, 0.9767, 0.9304], ["O", 0.8143, 0.9935, 0.6759], ["N", 0.0987, 0.7603, 0.8519], ["O", 0.4912, 0.5496, 0.6102], ["La", 0.9116, 0.4094, 0.7349], ["N", 0.7732, 0.0967, 0.7347], ["Si", 0.8202, 0.6305, 0.9316], ["N", 0.3058, 0.1495, 0.6153], ["O", 0.9577, 0.5591, 0.7824], ["O", 0.4796, 0.4892, 0.7921], ["O", 0.6906, 0.3742, 0.6118], ["La", 0.2936, 0.3537, 0.6372], ["N", 0.4858, 0.0085, 0.8549], ["N", 0.1607, 0.1709, 0.7783], ["O", 0.0796, 0.5016, 0.901], ["La", 0.2058, 0.3183, 0.8916], ["La", 0.917, 0.0704, 0.7818], ["O", 0.2324, 0.1481, 0.9146], ["O", 0.9435, 0.1726, 0.8239], ["N", 0.1057, 0.6516, 0.7215], ["La", 0.0939, 0.9251, 0.6391], ["O", 0.4741, 0.9626, 0.6113], ["O", 0.7994, 0.3201, 0.857], ["La", 0.4557, 0.2794, 0.9318], ["O", 0.0985, 0.2736, 0.6084], ["Si", 0.6723, 0.1032, 0.7605], ["La", 0.5843, 0.6206, 0.8744], ["O", 0.1566, 0.4443, 0.7902], ["O", 0.126, 0.3594, 0.7184], ["O", 0.7647, 0.254, 0.7778], ["O", 0.63, 0.8018, 0.9615], ["O", 0.7482, 0.4963, 0.7393], ["O", 0.4803, 0.1366, 0.6833], ["La", 0.5782, 0.7332, 0.7997], ["La", 0.6886, 0.1159, 0.6881], ["La", 0.3098, 0.9281, 0.7017], ["O", 0.3326, 0.5063, 0.8568], ["O", 0.779, 0.2019, 0.6438], ["La", 0.8966, 0.0942, 0.6322], ["O", 0.5226, 0.408, 0.6576], ["La", 0.8052, 0.0455, 0.8616], ["O", 0.6305, 0.9751, 0.9002], ["O", 0.0218, 0.4934, 0.9605], ["O", 0.8482, 0.8405, 0.7843], ["La", 0.6114, 0.8019, 0.7223], ["La", 0.9849, 0.753, 0.8067], ["O", 0.5272, 0.1357, 0.9064], ["La", 0.246, 0.0592, 0.7557], ["La", 0.2673, 0.3063, 0.8197], ["O", 0.6937, 0.6742, 0.9233], ["La", 0.2995, 0.7064, 0.8542], ["O", 0.0126, 0.0008, 0.9622], ["O", 0.4707, 0.3859, 0.8902], ["N", 0.3242, 0.8193, 0.972], ["O", 0.9578, 0.7307, 0.9134], ["La", 0.6642, 0.6423, 0.6475], ["O", 0.4357, 0.6386, 0.9247], ["N", 0.7959, 0.3703, 0.6922], ["La", 0.2124, 0.6682, 0.772], ["O", 0.8873, 0.6786, 0.6578], ["La", 0.2951, 0.4082, 0.7548], ["O", 0.3565, 0.8611, 0.9027], ["La", 0.2799, 0.7313, 0.627], ["O", 0.9523, 0.19, 0.905], ["N", 0.4987, 0.1613, 0.9726], ["O", 0.4783, 0.8553, 0.6957], ["Si", 0.5613, 0.6534, 0.9438], ["O", 0.4682, 0.2281, 0.8148], ["La", 0.1267, 0.955, 0.8825], ["O", 0.2853, 0.5609, 0.6538], ["O", 0.6653, 0.6521, 0.6963], ["O", 0.7593, 0.4684, 0.9217], ["O", 0.5162, 0.5125, 0.9618], ["O", 0.0996, 0.1469, 0.6592], ["La", 0.2572, 0.592, 0.6998], ["O", 0.5193, 0.0942, 0.7559], ["La", 0.9221, 0.7048, 0.7077], ["La", 0.016, 0.1149, 0.7031], ["O", 0.2119, 0.8793, 0.7868], ["O", 0.6411, 0.9758, 0.7828], ["O", 0.9074, 0.9322, 0.8831], ["O", 0.3822, 0.7597, 0.8095], ["O", 0.7112, 0.538, 0.8526], ["La", 0.5711, 0.2813, 0.8594], ["O", 0.2256, 0.8403, 0.6605], ["O", 0.6377, 0.8047, 0.8438], ["O", 0.1907, 0.1687, 0.8577], ["O", 0.8416, 0.6625, 0.9632], ["N", 0.844, 0.8524, 0.6016], ["La", 0.2158, 0.6563, 0.9333], ["O", 0.14, 0.817, 0.6068], ["N", 0.4001, 0.6516, 0.7432], ["O", 0.7846, 0.1288, 0.9604], ["La", 0.5386, 0.9814, 0.9459], ["La", 0.5845, 0.3831, 0.7026], ["La", 0.9135, 0.5589, 0.8756], ["O", 0.0525, 0.5293, 0.6112], ["La", 0.8758, 0.4494, 0.6445], ["O", 0.4304, 0.3003, 0.7426], ["La", 0.9487, 0.3928, 0.8152], ["La", 0.4486, 0.0012, 0.8075], ["Si", 0.4979, 0.9933, 0.8884], ["La", 0.6054, 0.378, 0.7765], ["La", 0.8833, 0.3249, 0.928]]}, "definitions": "The barrier for holes is the channel's valence edge less the insulator's, and that for electrons is the insulator's conduction edge less the channel's. By our own rule, the glass's valence edge passes over one filled level for every 20 anions, which in oxides usually puts it 0.2 to 0.7 eV under the highest, and with nitrogen can put it further. Its conduction edge passes over up to as many empty levels that are spread over fewer than ten atoms.", "run_times": ["r²SCAN and HSE06 on the channel's crystal (4 atoms): 11 s on 16 vCPUs (Intel Xeon).", "melt, quench and vibrations of the glass with PET-MAD, 6 runs (94 atoms): 1,555 to 1,747 s each on 4 vCPUs (AMD EPYC).", "r²SCAN relaxation of the glass in the DFT code, 6 runs (94 atoms): 402 to 794 s each on 16 vCPUs (Intel Xeon).", "levels of the glass in the DFT code, once with HSE06 and twice with dielectric-dependent PBE0, 6 runs (94 atoms): 447 to 612 s each on 16 vCPUs (Intel Xeon).", "melt and quench of the insulator on the channel with PET-MAD, 10 runs (275 atoms): 1,205 to 2,449 s each on 16 vCPUs (AMD EPYC).", "r²SCAN relaxation of the stack in the DFT code, 10 runs (365 atoms): 648 to 1,659 s each on 16 vCPUs (Intel Xeon)."]}